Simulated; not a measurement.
{"material": "amorphous Ge₅Te₇₆Se₁₉", "nominal_atomic_percent": {"Ge": 5.0, "Se": 19.0, "Te": 76.0}, "how_its_cells_were_made": "A learned potential (a NEP) cooled 6 melts of about 100 atoms (starting temperature 1200 K) at 0.7 K/ps, under 0.3 GPa, and another, PET-MAD, annealed them. VASP, in r²SCAN+rVV10 without spin, then relaxed each glass's atoms and volume at 0 K. The melts were cooled under a load, which was chosen to bring six trial glasses near their measured densities. So fast a quench leaves more disorder than a real glass has, and the composition may really crystallise or unmix.", "cell": "Number 2 of 6. One cell's values scatter about the glass's.", "atoms_in_the_cell": {"Ge": 5, "Se": 19, "Te": 76}, "structure": {"method": "A learned potential's quench, last relaxed in r²SCAN+rVV10 by our DFT code.", "cubic_cell_side_angstrom": 15.225, "positions_angstrom": {"Ge": [[6.78, 15.0, 7.32], [8.26, 5.07, 1.33], [10.87, 7.21, 0.41], [8.3, 6.47, 13.15], [11.13, 10.72, 4.46]], "Se": [[1.67, 11.48, 14.97], [10.23, 10.42, 2.28], [9.9, 12.58, 5.18], [7.88, 6.12, 10.84], [13.01, 1.55, 15.14], [6.49, 12.53, 3.24], [8.61, 4.35, 14.29], [12.02, 5.91, 4.05], [10.39, 7.63, 13.31], [4.15, 7.23, 9.75], [4.46, 4.34, 13.76], [6.71, 7.9, 14.12], [11.81, 5.03, 0.29], [6.83, 12.02, 13.63], [14.12, 4.08, 6.66], [5.88, 5.02, 1.33], [8.98, 7.28, 1.84], [12.39, 2.65, 9.29], [10.65, 11.63, 11.05]], "Te": [[12.75, 6.61, 8.6], [0.85, 0.63, 5.26], [4.19, 13.21, 8.87], [1.95, 9.56, 4.54], [14.6, 8.59, 4.67], [10.51, 0.78, 10.04], [0.46, 4.41, 14.92], [7.93, 14.53, 10.89], [13.71, 4.55, 12.44], [0.7, 3.45, 11.04], [4.48, 2.78, 4.4], [4.71, 7.83, 7.28], [14.37, 7.81, 14.34], [9.97, 13.75, 1.45], [8.12, 5.0, 5.33], [13.63, 5.19, 2.14], [6.07, 11.65, 5.63], [10.3, 12.66, 14.07], [7.46, 9.01, 7.89], [2.67, 9.98, 7.18], [0.43, 4.19, 4.44], [14.41, 0.64, 3.07], [4.52, 9.59, 10.74], [13.66, 11.3, 4.3], [13.62, 14.06, 12.33], [1.22, 7.92, 1.0], [2.95, 6.18, 12.65], [4.4, 11.6, 2.07], [7.23, 9.22, 4.64], [10.07, 4.1, 7.51], [5.51, 5.82, 3.68], [1.51, 13.78, 9.18], [4.22, 13.63, 12.42], [2.29, 4.69, 1.95], [1.59, 5.02, 8.23], [6.29, 13.87, 0.23], [0.98, 8.51, 10.68], [7.26, 0.95, 14.45], [7.58, 12.88, 8.66], [14.32, 9.83, 12.32], [12.17, 14.31, 4.18], [6.6, 1.49, 9.28], [2.42, 5.75, 5.7], [3.29, 8.24, 14.4], [4.73, 2.77, 11.79], [11.99, 3.64, 5.24], [13.03, 12.25, 14.36], [11.58, 8.67, 10.01], [7.25, 9.64, 10.65], [3.01, 14.29, 2.25], [5.38, 8.63, 2.67], [2.82, 2.49, 8.14], [8.88, 3.3, 3.2], [5.32, 3.4, 7.31], [12.86, 0.29, 6.67], [3.46, 2.16, 1.74], [13.02, 12.19, 10.38], [12.26, 2.26, 12.75], [10.71, 8.55, 5.85], [1.96, 12.13, 12.49], [0.61, 13.46, 1.06], [0.33, 1.67, 14.78], [2.77, 0.8, 12.11], [8.39, 10.04, 14.15], [8.93, 3.83, 10.27], [12.29, 9.27, 1.12], [9.79, 1.13, 0.53], [6.06, 0.53, 3.74], [10.26, 10.18, 8.05], [15.05, 8.11, 8.12], [4.51, 14.36, 6.23], [1.56, 13.19, 5.01], [0.27, 12.13, 7.31], [8.38, 0.5, 5.43], [14.6, 1.42, 9.65], [10.43, 14.46, 7.64]]}}, "density": {"method": "The volume that VASP's r²SCAN+rVV10 gave after the learned potential's quench.", "known_error": "It was about 4% under the measured density in 32 chalcogenide glasses and films.", "g_per_cm3": 5.44}, "thermal_conductivity": {"method": "Calculated by the harmonic theory of Allen and Feldman, in r²SCAN+rVV10 without spin, by our plane-wave PAW DFT code. That relaxed the cell's atoms again at its volume, to 0.003 eV/Å, and found its force constants by perturbation theory, at 300 eV and Γ. They were interpolated to 4×4×4 wavevectors. The long-ranged forces of the Born charges are left out in this cell, where the filled and empty levels at that k-point, which may be a defect's, lie within 0.5 eV, and the levels there are smeared by 0.05 eV. A mode's diffusivity sums its couplings to the others by the heat flux, and we gave that sum's delta function a Gaussian's standard deviation of 0.26 meV, which is four spacings of the lower half of the modes. The modes have Bose–Einstein statistics, and the structure is frozen at every temperature. Anharmonicity, the long free paths of sound waves, any electrons' heat and a film's interfaces are left out.", "known_error": "It usually reads low, and it failed its check on changes. For about 35 chalcogenide glasses and films at room temperature, it gave a median of about 0.75 of the measured value, and 0.6 to 1.15 for eight in ten. Most bulk selenides read about 0.7, as did Ge₂Sb₂Te₅, the best-measured film, while one laboratory's films and two Te-rich glasses mostly read high. It followed the changes among bulk Ge–Ga–Se glasses, but among like tellurides it did worse than assuming none. Other temperatures are unchecked, and many such glasses soften or crystallise below 600 K.", "cautions": ["Some of these results are doubtful; see the notes after them."], "at_300_k_w_per_m_k": 0.136, "along_x_y_and_z_at_300_k_w_per_m_k": [0.141, 0.128, 0.138], "by_temperature_w_per_m_k": {"100 K": 0.129, "150 K": 0.133, "200 K": 0.134, "250 K": 0.135, "300 K": 0.136, "400 K": 0.136, "500 K": 0.136, "600 K": 0.136}, "notes_on_the_results": {"cautions": ["In this cell, some interpolated modes away from Γ are imaginary, and are left out."]}}, "run_times": ["r²SCAN+rVV10 relaxation, perturbation theory and Allen–Feldman sums in our DFT code (100 atoms): 4,039 s on 16 vCPUs (AMD EPYC)."]}